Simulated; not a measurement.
{"formula": "BaBiSb", "space_group": "P2_1/m", "property": "orbital make-up of the electronic states", "method": {"name": "r²SCAN+rVV10, with Löwdin's projections of the states", "program": "our DFT code", "known_error": "In our tests on 61 crystals, our DFT code and VASP agreed within 0.05 eV on a centre and 1 point on a share nine times in ten, but another choice of orbitals often changes a share by 10 to 60% of itself, and typically moves a centre by 0.1 eV, or by 0.3 for an early metal's d and 0.7 for a metal's p."}, "notes": ["Our DFT code projects the states on free atoms' orbitals, made orthogonal by Löwdin's method, and our own script averages over energy, so counts and shares are approximate.", "A shell's centre is the mean energy of the middle 80% of its filled states, over all its element's atoms, and its marks are the means around their 10% and 90% points. Its count includes its share of the bonds, so a formally empty shell has one too.", "Energies are from the Fermi level, and states are counted down to −17 eV. A shell may have gaps between its marks, so its centre is a mean and needn't be a level. Weight in a distant band can pull a mark far out, and the centre too.", "Densities of states are of both spins, and are converged to about 5%, except beside narrow peaks and in dips. Those at the Fermi level are averaged over about 0.1 eV, so beside a steep edge they take in its tail.", "The rest of the states lies in shells that aren't named, such as most elements' outer s, or in no orbital, as between the atoms. Most metals' empty p shells aren't projected on, so their neighbours' counts and shares take in part of that weight.", "The empty d shell of Ba is projected on for the shares, and not for the counts.", "The d shell of Ba is wide enough to take in part of the neighbours' states, so its weight at the Fermi level can be too high.", "These states are calculated without spin–orbit coupling, which would split Ba 5p, Bi 6p and Sb 5p."], "caution": "The crystal's structure or ground state is in some doubt; see the notes after the results.", "structure": {"cell": {"a": 5.155, "b": 4.495, "c": 9.623, "beta": 102.55}, "sites": [["Ba", "2e", 0.0877, 0.25, 0.2063], ["Bi", "2e", 0.6897, 0.25, 0.4794], ["Sb", "2e", 0.4553, 0.25, 0.8991]], "relaxed_in": "r²SCAN+rVV10", "starting_structure": "a calculated one, made by putting other elements into a structure from the Materials Project or the Crystallography Open Database and relaxing it with the learned potential PET-OMat"}, "values": {"filled_shells": {"Ba 5p": {"electrons_per_atom": 6.0, "centre_eV": -14.01, "lower_mark_eV": -14.2, "upper_mark_eV": -13.5}, "Bi 6s": {"electrons_per_atom": 1.9, "centre_eV": -10.7, "lower_mark_eV": -12.2, "upper_mark_eV": -8.1}, "Bi 6p": {"electrons_per_atom": 3.7, "centre_eV": -2.18, "lower_mark_eV": -5.4, "upper_mark_eV": -0.9}, "Sb 5s": {"electrons_per_atom": 1.8, "centre_eV": -9.42, "lower_mark_eV": -11.3, "upper_mark_eV": -6.0}, "Sb 5p": {"electrons_per_atom": 3.9, "centre_eV": -2.76, "lower_mark_eV": -6.0, "upper_mark_eV": -1.2}}, "states_at_the_fermi_level_per_eV_per_atom": 0.12, "mean_states_per_eV_per_atom_in_ranges_from_the_fermi_level": {"−1.5 to 0 eV": 0.44, "−0.3 to 0 eV": 0.11, "0 to 0.3 eV": 0.23, "0 to 1.5 eV": 0.53}, "shares_at_the_fermi_level_percent": {"Sb 5p": 49, "Bi 6p": 19, "Ba 5d": 18, "Sb 5s": 4, "Bi 6s": 2, "the rest": 7}, "states_at_the_fermi_level_per_eV_per_atom_of_its_element": {"Ba 5d": 0.065, "Bi 6s": 0.008, "Bi 6p": 0.069, "Sb 5s": 0.016, "Sb 5p": 0.18}}, "ground_state": {"method": "r²SCAN+rVV10", "program": "our DFT code", "energy_above_hull_meV_per_atom": 0, "magnetic_order": "none"}, "notes_on_the_results": {"notes": ["Within 1.5 eV of the Fermi level the density of states, per eV and atom and averaged over about 0.1 eV, is highest (0.87) at the lower end of that range. Within 1.5 eV of the Fermi level it is lowest (0.096) at −0.10 eV.", "The remaining notes are on the crystal's structure and ground state.", "Learned potentials relaxed some other structures of this formula and put them higher, and DFT didn't calculate them, so one may still be lower."]}, "run_times": {"this_property": ["Our DFT code, r²SCAN+rVV10 single point with density of states, 2 runs (6 atoms, 224 k-points, 1,365-point k-mesh for the density of states): 37 to 45 s each on 16 vCPUs (AMD EPYC).", "Of these, the runs added for the analysis of the shells (methods run: r²SCAN+rVV10) used 9.9 vCPU-minutes.", "Of these, the runs added for the analysis of the Fermi level (methods run: r²SCAN+rVV10) used 12 vCPU-minutes.", "A calculation may also rest on runs that weren't added for it."]}}